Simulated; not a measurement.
{"formula": "Cu2Zn(PO4)(OH)3·2H2O", "space_group": "P2_1/c", "property": "electric field gradients and quadrupole couplings", "method": {"name": "r²SCAN+U (U = 3 eV on Cu)", "program": "dft", "known_error": "In our tests on 74 crystals, none a known magnet or with a U, 83 quadrupole couplings lay typically 10% from the measured ones, but small ones can be far off, and in four salts with nearly degenerate d orbitals Fe's Mössbauer splittings were mostly 1.6 to 3 times too large."}, "notes": ["The gradients are for atoms at rest. Vzz is the tensor's principal value of largest size. A coupling is the size of eQVzz/h, for the isotope's tabulated quadrupole moment Q (Stone, IAEA, INDC(NDS)-0833, 2021). A site's number counts its element's sites in the structure's order.", "The gradients are those of the magnetic state, whose order, uneven filling of the orbitals or slight distortion can give a site a gradient or an asymmetry that the structure's symmetry forbids. Where it makes a site's atoms differ, the largest is given. An NQR line leaves out the hyperfine field of that order, which would split it.", "Our tests had no ²H. Where water or a CH₃, NH₃ or NH₄ group turns, a measured coupling is an average, and can be far smaller.", "The remaining notes are on the crystal's structure and ground state.", "In our tests on ten oxides and oxychlorides of divalent Cu, the gap in r²SCAN with a U missed measured ones by 0.4 eV on average, and was from 1.0 too narrow to 0.4 too wide.", "r²SCAN+U can choose the wrong magnetic order, or give one to a crystal that really has none."], "caution": "Some of these results are doubtful; see the notes after them.", "structure": {"cell": {"a": 7.483, "b": 10.168, "c": 9.758, "beta": 102.62}, "sites": [["Cu", "4e", 0.0066, 0.0694, 0.3656], ["Cu", "4e", 0.0416, 0.2492, 0.6388], ["Zn", "4e", 0.4314, 0.0744, 0.2878], ["H", "4e", 0.1346, 0.0165, 0.153], ["H", "4e", 0.1585, 0.6811, 0.6199], ["H", "4e", 0.1859, 0.1418, 0.8944], ["H", "4e", 0.2308, 0.6118, 0.9839], ["H", "4e", 0.2458, 0.688, 0.2874], ["H", "4e", 0.2722, 0.6181, 0.5189], ["H", "4e", 0.3016, 0.0953, 0.788], ["P", "4e", 0.4368, 0.2038, 0.5829], ["O", "4e", 0.0991, 0.5934, 0.9651], ["O", "4e", 0.1236, 0.7157, 0.237], ["O", "4e", 0.153, 0.6162, 0.542], ["O", "4e", 0.1643, 0.0838, 0.2275], ["O", "4e", 0.1774, 0.095, 0.8061], ["O", "4e", 0.2278, 0.2184, 0.526], ["O", "4e", 0.4701, 0.6588, 0.0348], ["O", "4e", 0.4756, 0.1032, 0.7044], ["O", "4e", 0.4794, 0.6622, 0.3627]], "relaxed_in": "r²SCAN+U (U = 3 eV on Cu)", "starting_structure": "a calculated one from the Materials Project"}, "values": {"sites": {"Cu1": {"Vzz_1e21_V_per_m2": -14.6, "asymmetry": 0.18, "Vzz_axis": "at 89° to its shortest bond (to O)", "isotope": "63Cu", "quadrupole_coupling_size_MHz": 77.7, "highest_NQR_line_MHz": 39.1}, "Cu2": {"Vzz_1e21_V_per_m2": -19.8, "asymmetry": 0.4, "Vzz_axis": "at 86° to its shortest bond (to O)", "isotope": "63Cu", "quadrupole_coupling_size_MHz": 105, "highest_NQR_line_MHz": 54.1}, "Zn": {"Vzz_1e21_V_per_m2": -1.78, "asymmetry": 0.52, "isotope": "67Zn", "quadrupole_coupling_size_MHz": 5.26, "highest_NQR_line_MHz": 1.51}, "H1": {"Vzz_1e21_V_per_m2": 3.16, "asymmetry": 0.01, "isotope": "2H", "quadrupole_coupling_size_MHz": 0.218, "highest_NQR_line_MHz": 0.164}, "H2": {"Vzz_1e21_V_per_m2": 2.63, "asymmetry": 0.12, "isotope": "2H", "quadrupole_coupling_size_MHz": 0.182, "highest_NQR_line_MHz": 0.142}, "H3": {"Vzz_1e21_V_per_m2": 3.7, "asymmetry": 0.11, "isotope": "2H", "quadrupole_coupling_size_MHz": 0.256, "highest_NQR_line_MHz": 0.199}, "H4": {"Vzz_1e21_V_per_m2": 3.44, "asymmetry": 0.01, "isotope": "2H", "quadrupole_coupling_size_MHz": 0.238, "highest_NQR_line_MHz": 0.179}, "H5": {"Vzz_1e21_V_per_m2": 3.41, "asymmetry": 0.04, "isotope": "2H", "quadrupole_coupling_size_MHz": 0.236, "highest_NQR_line_MHz": 0.179}, "H6": {"Vzz_1e21_V_per_m2": 4.17, "asymmetry": 0.06, "isotope": "2H", "quadrupole_coupling_size_MHz": 0.288, "highest_NQR_line_MHz": 0.221}, "H7": {"Vzz_1e21_V_per_m2": 3.24, "asymmetry": 0.11, "isotope": "2H", "quadrupole_coupling_size_MHz": 0.224, "highest_NQR_line_MHz": 0.174}, "P": {"Vzz_1e21_V_per_m2": -0.54, "asymmetry": 0.3}, "O1": {"Vzz_1e21_V_per_m2": 7.99, "asymmetry": 0.04, "isotope": "17O", "quadrupole_coupling_size_MHz": 4.95, "highest_NQR_line_MHz": 1.48}, "O2": {"Vzz_1e21_V_per_m2": 8.23, "asymmetry": 0.61, "isotope": "17O", "quadrupole_coupling_size_MHz": 5.1, "highest_NQR_line_MHz": 1.44}, "O3": {"Vzz_1e21_V_per_m2": 12.2, "asymmetry": 0.91, "isotope": "17O", "quadrupole_coupling_size_MHz": 7.55, "highest_NQR_line_MHz": 2.03}, "O4": {"Vzz_1e21_V_per_m2": 7.03, "asymmetry": 0.35, "isotope": "17O", "quadrupole_coupling_size_MHz": 4.35, "highest_NQR_line_MHz": 1.28}, "O5": {"Vzz_1e21_V_per_m2": -12.4, "asymmetry": 0.86, "isotope": "17O", "quadrupole_coupling_size_MHz": 7.69, "highest_NQR_line_MHz": 2.08}, "O6": {"Vzz_1e21_V_per_m2": 9.2, "asymmetry": 0.46, "isotope": "17O", "quadrupole_coupling_size_MHz": 5.69, "highest_NQR_line_MHz": 1.65}, "O7": {"Vzz_1e21_V_per_m2": 9.31, "asymmetry": 0.54, "isotope": "17O", "quadrupole_coupling_size_MHz": 5.76, "highest_NQR_line_MHz": 1.64}, "O8": {"Vzz_1e21_V_per_m2": 9.65, "asymmetry": 0.4, "isotope": "17O", "quadrupole_coupling_size_MHz": 5.97, "highest_NQR_line_MHz": 1.74}, "O9": {"Vzz_1e21_V_per_m2": 8.56, "asymmetry": 0.58, "isotope": "17O", "quadrupole_coupling_size_MHz": 5.3, "highest_NQR_line_MHz": 1.5}}}, "ground_state": {"method": "r²SCAN+U", "program": "dft", "energy_above_hull_meV_per_atom": 0, "magnetic_order": "antiferromagnetic"}, "notes_on_the_results": {"notes": ["By Löwdin's projections, Cu1's d orbitals hold 9.26 electrons, and dxy + dx²−y² − (dxz + dyz)/2 − dz² is −0.68, with z along the axis of Vzz; Cu2's d orbitals hold 9.24 electrons, and dxy + dx²−y² − (dxz + dyz)/2 − dz² is −0.69, with z along the axis of Vzz. These counts move charge from anions to cations, so they compare only between sites with like neighbours, and to about 0.03 electron. A positive imbalance makes Vzz more positive, but uneven p orbitals, which aren't counted, often outweigh it.", "Where the asymmetry is near 1, Vzz's sign and axis say little.", "The remaining notes are on the crystal's structure and ground state.", "The electrons with a U may settle in several states, and this is the lowest that a search found in this cell."]}, "run_times": {"this_property": ["r²SCAN+U single point with electric field gradients (80 atoms, 60 k-points, spin-polarised): 6.4 min on 16 vCPUs (AMD EPYC).", "r²SCAN+U single point (80 atoms, 60 k-points, spin-polarised): 9.0 min on 16 vCPUs (AMD EPYC).", "Together these used 4.1 vCPU-hours."]}}